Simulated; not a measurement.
{"formula": "TmOs2Si2", "space_group": "I4/mmm", "property": "relaxed structure and formation energy", "method": {"name": "r²SCAN", "program": "our DFT code", "known_error": "On compounds of trivalent lanthanides with 4f in the core in our tests, it missed measured volumes by 1.5% and five formation enthalpies by 0.1 eV per atom on average. Its competing phases and elements may have used one too. Put on one zero, their energies agreed within 0.13 meV per atom in nine of ten, but about one magnetic run in fifty ended in another state."}, "notes": ["A learned potential took the relaxation's first steps, and DFT finished it. No distortion of lower symmetry was looked for, except any that an order of spins or orbitals brings, so the crystal may be unstable against one.", "The values with spin–orbit coupling rest on a further run, with no atom moved. All the others leave it out. The coupling's change in the states at the Fermi level is from a coarse mesh of k-points, which in our tests left it up to 0.06 per eV per atom off.", "The hull is built from a list of measured and predicted phases of these elements, in the same method. Most of those were relaxed by a learned potential and then loosely by DFT, which in a few left the potential's cell as it was.", "The states at the Fermi level are averaged over about 0.1 eV.", "The formation energy is relative to hcp Tm (taken without spin, though weak 5d moments would lower it by about 25 meV per atom), hcp Os and diamond Si.", "Our list of phases has no other structure of this formula, so none was compared.", "Tm is calculated as trivalent, with its 4f electrons held in the core, so their moment and levels are left out. Its PAW file is pslibrary's, regenerated with an added f projector that was set by agreement with VASP.", "Holding 4f in the core leaves false steps in formation energy from one lanthanide to the next. The energy above the hull mostly cancels these steps. A frozen 4f shell overstates the lanthanides' contraction. In our r²SCAN tests against measured cells, insulators' volumes were typically 2% too large with Pr or Nd and 1 to 2% too small with Dy to Tm, against 0.5% too large with Y, La or Lu.", "Its values with spin–orbit coupling are our DFT code's without it, plus the changes that VASP finds in r²SCAN, since our DFT code can't add it with our PAW files that hold 4f electrons in the core."], "structure": {"cell": {"a": 4.149, "c": 9.508}, "sites": [["Tm", "2a", 0, 0, 0], ["Os", "4d", 0, 0.5, 0.25], ["Si", "4e", 0, 0, 0.372]], "relaxed_in": "r²SCAN", "before_relaxation": {"source": "a calculated one from the Materials Project", "space_group": "I4/mmm", "cell": {"a": 4.159, "c": 9.485}, "sites": [["Tm", "2a", 0, 0, 0], ["Os", "4d", 0, 0.5, 0.25], ["Si", "4e", 0, 0, 0.3714]]}}, "values": {"formation_energy_eV_per_atom": -0.782, "energy_above_hull_meV_per_atom": 0, "band_gap_eV": 0.0, "states_at_fermi_level_per_eV_per_atom": 0.53, "unenhanced_sommerfeld_coefficient_mJ_per_K2_per_mol_of_atoms": 1.24, "density_g_per_cm3": 12.29, "volume_Å3_per_atom": 16.37, "magnetic_order_without_4f_moments": "none", "formation_energy_with_spin_orbit_eV_per_atom": -0.782, "band_gap_with_spin_orbit_eV": 0.0, "states_at_fermi_level_with_spin_orbit_per_eV_per_atom": 0.54, "dimensions_of_bonding": 3, "is_polar": false, "nearest_neighbours_Å": {"Os–Si": 2.38, "Tm–Os": 3.15}, "neighbours": {"Tm": "8 Os at 3.15 Å and 8 Si at 3.18 Å [2 more Si at 3.54 Å]", "Os": "4 Si at 2.38 Å, 4 Os at 2.93 Å and 4 Tm at 3.15 Å", "Si": "4 Os at 2.38 Å, 1 Si at 2.43 Å and 4 Tm at 3.18 Å [1 more Tm at 3.54 Å]"}, "lowest_mixture_of_other_formulas": [{"formula": "Tm2Os3Si5", "space_group": "P4/mnc", "share_of_atoms": 0.667, "formation_energy_eV_per_atom": -0.776, "structure_is_by_analogy": true}, {"formula": "TmOsSi", "space_group": "Pnma", "share_of_atoms": 0.2, "formation_energy_eV_per_atom": -0.806, "structure_is_by_analogy": true}, {"formula": "Os", "share_of_atoms": 0.133}], "energy_above_that_mixture_meV_per_atom": -104}, "notes_on_the_results": {"notes": ["The relaxed crystal is itself among the listed phases, one from the Materials Project, and the Materials Project or the COD lists a sample in its space group.", "No lower state came from starting with parallel or opposed spins."]}, "run_times": {"relaxation_and_ground_state": ["The learned potential PET-OMat, first guess at the structure, which DFT may not use (5 atoms): 8 s on 4 vCPUs (AMD EPYC).", "Our DFT code, r²SCAN single point, 13 runs: from 5 s (5 atoms, 392 k-points, light settings) to 15 s (10 atoms, 216 k-points, spin-polarised, light settings) on 4 vCPUs (AMD EPYC), summing to 2.0 min.", "Our DFT code, r²SCAN relaxation (5 atoms, 512 k-points, 5 steps): 10 s on 4 vCPUs (AMD EPYC).", "Our DFT code, r²SCAN single point with band energies (5 atoms, 512 k-points, bands at 284 k-points): 13 s on 4 vCPUs (AMD EPYC)."]}}